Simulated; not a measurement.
{"formula": "Ba2YGaTe5", "space_group": "Cmc2_1", "property": "an insulator's quasiparticle gap, as photoemission measures it", "method": {"name": "G₀W₀, starting from the crystal as relaxed in r²SCAN+rVV10", "program": "dft", "settings": {"start": "HSE06"}, "as_run": ["G₀W₀ from HSE06, by the DFT code, on the structure that r²SCAN+rVV10 relaxed in the DFT code, with the screening's full dependence on frequency and without spin–orbit coupling or phonons."], "by_quantity": ["band gap, least direct gap: G₀W₀ from HSE06"], "in_general": "One step of many-body perturbation theory corrects a starting functional's band edges for screened exchange and correlation. Excitons, phonons and spin–orbit coupling, which usually lower absorption edges, are left out. Started from r²SCAN it averaged 0.1 eV above 24 simple solids' measured gaps, and started from HSE06 0.3, scattering by 0.2. From r²SCAN, shallow filled d levels left gaps too narrow, by 1.4 eV in CuCl and 0.5 in ZnO, probably partly because our basis is incomplete. The DFT code calculates the quasiparticle levels. Our own scripts extrapolate them in plane waves and k-points, interpolate the corrections onto the crystal's denser bands, and for heavy atoms may estimate spin–orbit coupling from its effect in r²SCAN."}, "notes": ["G₀W₀ from HSE06, by the DFT code, on the structure that r²SCAN+rVV10 relaxed in the DFT code, with the screening's full dependence on frequency and without spin–orbit coupling or phonons."], "values": {"band_gap_by_G₀W₀_from_HSE06_in_eV": 1.63, "least_direct_gap_by_G₀W₀_from_HSE06_in_eV": 1.63, "excess_of_the_least_direct_gap_over_the_band_gap_by_G₀W₀_from_HSE06_in_eV": 0}, "structure": {"cell": {"a": 4.467, "b": 20.16, "c": 14.149}, "sites": [["Ba", "4a", 0, 0.1215, 0], ["Ba", "4a", 0, 0.1268, 0.3612], ["Y", "4a", 0, 0.204, 0.6625], ["Ga", "4a", 0, 0.4405, 0.2609], ["Te", "4a", 0, 0.0439, 0.653], ["Te", "4a", 0, 0.2969, 0.0175], ["Te", "4a", 0, 0.3126, 0.3168], ["Te", "4a", 0, 0.3518, 0.6795], ["Te", "4a", 0, 0.4984, 0.9207]], "relaxed_in": "r²SCAN+rVV10", "starting_structure": "a measured one from the Crystallography Open Database"}, "notes_on_the_results": {"notes": ["Band gap by G₀W₀: 1.63 eV, direct, at Γ.", "In HSE06, G₀W₀'s two edge states lie 1.08 eV apart. With bare exact exchange in place of HSE06's exchange and correlation they would lie 5.9 eV apart, so screening takes back 4.3 eV. The quasiparticles' weights Z are 0.78 at the top and 0.79 at the bottom.", "Convergence: 10 k-points, with the screening and the empty bands cut off at 100 eV, give an unconverged 1.51 eV. Extrapolating the mesh, from 5 and 10 points, changes that by +0.06 eV. Extrapolating the basis, by runs with harder PAW files and cutoffs of up to 260 eV on a coarser mesh, from r²SCAN, and by a remainder that is fitted to higher cutoffs in small cells, changes it by +0.05 eV. The numerical error is about ±0.07 eV, mostly from the k-mesh.", "Spin–orbit coupling narrows r²SCAN's gap by 0.23 eV."], "on_the_method": {"caveats": ["The numerical error is about ±0.07 eV, mostly from the k-mesh."], "uncertainty_of_the_calculation": {"band gap": "0.07 eV"}}}, "run_times": {"this_calculation": ["G₀W₀@HSE06 quasiparticle energies with their ground state, 2 runs (18 atoms, 1,571 bands, 100 eV screening cutoff): 1.9 min (5 k-points) and 5.7 min (10 k-points) on 16 vCPUs (AMD EPYC).", "G₀W₀@r²SCAN quasiparticle energies with their ground state (18 atoms, 3 k-points, 1,571 bands, 100 eV screening cutoff): 3.5 min on 4 vCPUs (Intel Xeon).", "G₀W₀@r²SCAN quasiparticle energies with their ground state (18 atoms, 3 k-points, 1,689 bands, 105 eV screening cutoff): 1.8 min on 16 vCPUs (Intel Xeon).", "G₀W₀@r²SCAN quasiparticle energies with their ground state, 2 runs (18 atoms, 3 k-points): 2.9 min (3,198 bands, 165 eV screening cutoff) and 10 min (6,197 bands, 260 eV screening cutoff) on 60 vCPUs.", "r²SCAN+rVV10 single point with band energies (18 atoms, 40 k-points, bands at 3 k-points): 11 s on 16 vCPUs (AMD EPYC).", "r²SCAN single point (18 atoms, 20 k-points): 29 s on 4 vCPUs (AMD EPYC).", "r²SCAN single point (18 atoms, 81 k-points): 22 s on 16 vCPUs (AMD EPYC).", "r²SCAN single point with band energies, 2 runs (18 atoms, 40 k-points): 23 s (bands at 16 k-points) and 54 s (bands at 66 k-points) on 16 vCPUs (AMD EPYC).", "r²SCAN single point with band energies (18 atoms, 40 k-points, bands at 1 k-point): 81 s on 4 vCPUs (Intel Xeon).", "r²SCAN+SOC single point with band energies (18 atoms, 24 k-points, with a search for the band edges over many further k-points): 57 s on 16 vCPUs (AMD EPYC).", "Together these used 17 vCPU-hours."]}}